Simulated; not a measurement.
{"formula": "In4SnS7", "space_group": "Pmn2_1", "property": "electric field gradients and quadrupole couplings", "method": {"name": "r²SCAN+rVV10", "program": "dft", "known_error": "In our tests on 74 crystals, 83 quadrupole couplings of various elements lay typically 10% from the measured ones, and within 25% four times in five, though small ones can be far off."}, "notes": ["The gradients are for atoms at rest. Vzz is the tensor's principal value of largest size. A coupling is the size of eQVzz/h, for the isotope's tabulated quadrupole moment Q (Stone, IAEA, INDC(NDS)-0833, 2021). A site's number counts its element's sites in the structure's order.", "Spin–orbit coupling is left out, which can move the gradients at and beside In and Sn. In our tests it moved some heavy elements' by next to nothing, and Bi's in Bi₂Se₃ by over half.", "The remaining notes are on the crystal's structure and ground state.", "The gap in r²SCAN+rVV10 is typically 20 to 30% too narrow, by our tests."], "caution": "The crystal's structure or ground state is in some doubt; see the notes after the results.", "values": {"sites": {"In1": {"Vzz_1e21_V_per_m2": -7.31, "asymmetry": 0.46, "Vzz_axis": "at 17° to its shortest bond (to S)", "isotope": "115In", "quadrupole_coupling_size_MHz": 136, "highest_NQR_line_MHz": 22.4}, "In2": {"Vzz_1e21_V_per_m2": -13.5, "asymmetry": 0.44, "Vzz_axis": "towards a neighbouring S", "isotope": "115In", "quadrupole_coupling_size_MHz": 252, "highest_NQR_line_MHz": 41.4}, "Sn": {"Vzz_1e21_V_per_m2": -13.8, "asymmetry": 0.2}, "S1": {"Vzz_1e21_V_per_m2": -13.1, "asymmetry": 0.07, "isotope": "33S", "quadrupole_coupling_size_MHz": 22.0, "highest_NQR_line_MHz": 11.0}, "S2": {"Vzz_1e21_V_per_m2": -11.2, "asymmetry": 0.36, "isotope": "33S", "quadrupole_coupling_size_MHz": 18.8, "highest_NQR_line_MHz": 9.6}, "S3": {"Vzz_1e21_V_per_m2": -13.5, "asymmetry": 0.45, "isotope": "33S", "quadrupole_coupling_size_MHz": 22.6, "highest_NQR_line_MHz": 11.7}, "S4": {"Vzz_1e21_V_per_m2": -5.97, "asymmetry": 0.28, "isotope": "33S", "quadrupole_coupling_size_MHz": 10.0, "highest_NQR_line_MHz": 5.07}}}, "structure": {"cell": {"a": 16.201, "b": 6.388, "c": 6.365}, "sites": [["In", "4b", 0.1181, 0.1735, 0], ["In", "4b", 0.2484, 0.3242, 0.4711], ["Sn", "2a", 0, 0.6841, 0.6257], ["S", "2a", 0, 0.3054, 0.799], ["S", "4b", 0.1073, 0.7898, 0.9241], ["S", "4b", 0.1133, 0.2015, 0.3788], ["S", "4b", 0.2456, 0.7041, 0.3708]], "relaxed_in": "r²SCAN+rVV10", "starting_structure": "a calculated one from the Alexandria database"}, "ground_state": {"method": "r²SCAN+rVV10", "program": "dft", "energy_above_hull_meV_per_atom": 107, "magnetic_order": "none"}, "notes_on_the_results": {"notes": ["By Löwdin's projections, In1's p orbital along the axis of Vzz holds 0.53 electrons, and the two across it 0.50 each on average; In2's p orbital along the axis of Vzz holds 0.55 electrons, and the two across it 0.48 each on average. These counts move charge from anions to cations, so they compare only between sites with like neighbours, and to about 0.03 electron. In our tests an imbalance of under 0.2 electron followed the gradient poorly.", "The remaining notes are on the crystal's structure and ground state.", "Another structure of this formula, one built by analogy with a form of Ga₄SnS₇, in space group Pc, lies 41 meV per atom below the crystal."]}, "run_times": {"this_property": ["r²SCAN+rVV10 single point with electric field gradients (24 atoms, 60 k-points): 21 s on 16 vCPUs (Intel Xeon).", "r²SCAN+rVV10 single point (24 atoms, 60 k-points): 30 s on 16 vCPUs (Intel Xeon).", "Together these used 14 vCPU-minutes."]}}